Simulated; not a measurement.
{"material": "amorphous SiO₂/largely crystalline HfO₂ with an oxide layer of Ag", "family": "dipole layers between amorphous silica and largely crystalline hafnia", "design": {"dopant": "Ag", "codopant": null, "share": 50}, "added_cations_1e14_per_cm2": {"Ag": 7.26}, "method": "Learned potentials made this structure. NEP89 quenched the two films, and PET-MAD relaxed them, and then, with every mass set to 25 u, melted the middle of the stack at 5000 K, held it at 3200 K for 4.5 ps, cooled it to 1400 K in 9 ps and then to 100 K, and relaxed it. r²SCAN at 500 eV (PAW, Γ point, dipole correction) then relaxed it for up to 12 steps, towards 0.12 eV/Å. Atoms tagged 0 stayed where the potentials put them, and those tagged 2 moved as one body. The undoped stacks' and crystalline oxides' values were calculated beforehand in the DFT code, with the same PAW files. A threshold shift is the vacuum step of a blank, which is the same stack with a layer of HfO₂, less this stack's.", "check_against_measurements": "This method missed its check: for six elements, differences between mean shifts were 0.32 V off, where 0.25 was allowed and predicting no change gives 0.44. That supports a large change's direction, and not its size. The other quantities are unchecked. No measured shift was compared for Ag.", "limits": "There is no silicon channel, gate metal or fixed charge, and the layer was put at the interface by hand. The potentials have no explicit long-range electrostatics. PET-MAD's energies favour large dipoles more than r²SCAN's do, so it probably exaggerates differences between layers. The slab's free faces can set its gap. The melt's height is fixed by an assumed volume for each oxide, which the added thickness mostly repeats.", "note": "This is one small glass. Its step scatters from glass to glass by 0.6 to 1.2 V, depending on the layer, so only the mean of many is a prediction. A state's shares are as the DFT code divides it among the atoms, and another division would give other shares.", "zero_of_the_shifts": "The blank only adds HfO₂ to HfO₂, which should shift nothing, yet its vacuum step lies 0.26 ± 0.05 V from that of the stack with no layer, for an unknown cause. So the zero of these shifts is unsure by about that much, and those from the blank were mostly more negative than the measured ones.", "threshold_shift_of_all_cells_V": {"mean": -0.943, "standard_error": 0.082, "cells": 121, "mean_from_the_stack_with_no_layer": -0.669}, "r2SCAN": {"vacuum_step_hafnia_less_silica_eV": 0.096, "slab_gap_eV": 1.616, "highest_filled_state_shares": {"O": 0.41, "Si": 0.0, "Hf": 0.02, "Ag": 0.56}, "lowest_empty_state_shares": {"O": 0.35, "Si": 0.02, "Hf": 0.03, "Ag": 0.6}, "threshold_shift_V": -1.703, "largest_force_left_eV_per_angstrom": 0.051, "dopants": {"Ag": {"effective_coordination_number": 2.59, "oxygen_bond_angstrom": 2.267, "share_of_its_oxygens_on_Si": 0.38, "share_of_its_oxygens_on_Hf": 0.81}}, "Si_O_Si_bridges": 46, "oxygens_on_one_Si": 4, "O_O_bonds": 0}, "structure_from_the_learned_potentials": {"cell_angstrom": [10.5, 10.5, 28.0], "elements": "O O O Si O Si O Si O O O Si Si O Si O Si O O Si O O O Si Si O O O Si Si O Si O Si O Si O Si O Si O O Si O Si O O O O Si O O O O O O O O O O Si O Si O Si O O O O O Si O Hf Hf O Hf O O O O O O Hf O Hf Hf O Hf O Hf O O O O O Hf Hf Hf O O Hf O Hf O O O O Hf Hf O O O Hf O O O Hf O O Hf O O O Hf O O O O O O Hf O Hf O O O Hf O O Hf O O Hf O Ag Ag O Ag Ag O Ag Ag O Ag O Ag", "tags": "111010011010001111101001000000111001010101100100101101010011110010001110222112122122121111221112111212121121212122121122212221212111212212121221111111111111", "positions_angstrom": [[2.752, 5.564, 9.757], [5.118, 1.558, 11.849], [4.689, 0.144, 9.682], [3.048, 6.274, 8.318], [5.696, 5.75, 9.617], [3.704, 4.766, 5.853], [3.866, 1.414, 7.364], [4.798, 0.049, 11.29], [0.724, 8.984, 11.9], [5.513, 8.206, 5.238], [6.398, 3.973, 11.521], [8.765, 9.824, 6.171], [5.03, 0.634, 8.18], [2.208, 0.648, 5.414], [2.293, 8.974, 11.318], [7.321, 2.638, 17.281], [5.636, 7.175, 8.832], [8.503, 8.588, 11.45], [8.292, 1.527, 9.773], [8.962, 6.721, 6.362], [2.845, 7.539, 11.752], [8.94, 5.704, 7.642], [10.147, 10.12, 5.327], [3.146, 4.17, 10.462], [7.987, 1.631, 8.158], [7.657, 6.452, 5.392], [0.04, 3.918, 8.799], [5.44, 9.821, 7.289], [5.764, 9.775, 5.682], [8.961, 4.293, 8.438], [3.349, 10.111, 11.921], [6.954, 8.226, 11.195], [0.736, 1.314, 9.241], [3.611, 1.467, 5.763], [2.461, 5.691, 5.25], [6.851, 5.268, 10.651], [8.666, 0.412, 7.361], [7.745, 1.076, 14.007], [1.766, 6.825, 7.497], [0.899, 10.204, 8.968], [6.324, 6.992, 7.436], [8.127, 4.697, 9.801], [5.028, 3.118, 11.382], [6.371, 1.542, 8.23], [6.106, 6.777, 5.83], [9.66, 0.411, 11.752], [8.414, 3.063, 7.508], [5.112, 5.533, 5.427], [2.116, 9.481, 9.778], [1.471, 6.856, 5.888], [6.509, 8.261, 9.639], [10.064, 9.48, 9.564], [4.819, 0.511, 5.086], [4.384, 3.236, 9.861], [8.879, 8.308, 6.767], [5.903, 9.387, 11.79], [3.632, 4.993, 7.474], [3.628, 3.132, 5.441], [3.826, 4.108, 11.987], [9.926, 2.854, 11.154], [9.828, 9.434, 11.158], [6.969, 6.619, 11.616], [1.202, 9.896, 5.833], [1.726, 8.403, 5.353], [8.79, 1.706, 11.312], [1.096, 9.805, 7.437], [4.09, 7.516, 8.517], [7.354, 10.024, 5.354], [7.696, 1.813, 12.504], [1.85, 3.255, 10.574], [0.492, 2.797, 9.906], [10.402, 6.494, 5.62], [4.357, 9.456, 22.48], [9.614, 9.451, 22.492], [5.504, 0.703, 22.914], [3.13, 9.391, 18.729], [1.942, 4.043, 19.226], [0.578, 2.451, 21.095], [7.252, 5.795, 17.345], [5.83, 5.955, 21.094], [5.5, 4.206, 22.909], [2.014, 2.36, 17.221], [4.353, 5.952, 22.479], [8.36, 2.451, 20.909], [8.65, 9.019, 15.412], [1.695, 0.703, 21.377], [7.249, 4.159, 19.341], [8.439, 9.473, 18.72], [1.987, 0.742, 19.28], [8.528, 6.139, 18.854], [0.581, 9.453, 21.096], [8.355, 5.954, 20.908], [10.37, 8.414, 14.702], [10.042, 2.405, 17.309], [4.8, 2.596, 17.185], [1.69, 7.702, 21.373], [5.94, 4.197, 17.758], [3.367, 2.417, 18.724], [7.181, 0.785, 19.07], [3.064, 0.708, 22.852], [0.616, 0.706, 17.699], [0.257, 7.697, 22.907], [3.383, 6.071, 18.756], [5.5, 7.703, 22.91], [4.764, 5.715, 17.04], [9.564, 7.751, 18.385], [8.318, 0.703, 22.87], [5.978, 7.443, 16.884], [4.354, 2.452, 22.481], [4.462, 0.461, 18.386], [3.103, 5.949, 20.89], [4.814, 7.898, 15.337], [1.691, 4.201, 21.374], [3.109, 9.464, 20.892], [7.586, 7.398, 15.472], [5.835, 9.456, 21.1], [8.654, 2.514, 18.792], [9.725, 4.497, 18.606], [3.06, 4.204, 22.848], [9.612, 2.448, 22.491], [0.575, 5.95, 21.091], [9.73, 0.656, 19.18], [8.315, 7.704, 22.865], [6.945, 4.204, 21.391], [0.257, 4.2, 22.909], [2.01, 5.805, 17.386], [3.107, 2.451, 20.891], [6.949, 9.465, 17.092], [3.061, 7.705, 22.842], [0.575, 4.884, 15.512], [6.112, 0.989, 17.246], [2.097, 7.681, 19.324], [9.609, 5.949, 22.49], [7.169, 7.754, 19.256], [8.314, 4.202, 22.865], [8.364, 9.461, 20.909], [0.85, 4.079, 17.438], [0.261, 0.7, 22.912], [4.467, 4.233, 19.123], [6.949, 0.704, 21.394], [9.18, 1.468, 14.621], [5.834, 2.453, 21.101], [6.944, 7.704, 21.392], [4.456, 7.886, 18.304], [3.0, 6.003, 15.396], [1.181, 7.03, 13.596], [1.893, 9.686, 17.2], [0.354, 0.052, 14.133], [5.352, 9.879, 14.723], [7.82, 9.947, 13.869], [9.21, 5.944, 15.486], [10.05, 3.306, 14.729], [6.467, 1.266, 15.038], [0.791, 7.641, 16.733], [9.508, 10.03, 16.961], [3.978, 7.66, 13.489]]}, "structure_after_r2SCAN": {"cell_angstrom": [10.5, 10.5, 28.0], "elements": "O O O Si O Si O Si O O O Si Si O Si O Si O O Si O O O Si Si O O O Si Si O Si O Si O Si O Si O Si O O Si O Si O O O O Si O O O O O O O O O O Si O Si O Si O O O O O Si O Hf Hf O Hf O O O O O O Hf O Hf Hf O Hf O Hf O O O O O Hf Hf Hf O O Hf O Hf O O O O Hf Hf O O O Hf O O O Hf O O Hf O O O Hf O O O O O O Hf O Hf O O O Hf O O Hf O O Hf O Ag Ag O Ag Ag O Ag Ag O Ag O Ag", "tags": "111010011010001111101001000000111001010101100100101101010011110010001110222112122122121111221112111212121121212122121122212221212111212212121221111111111111", "positions_angstrom": [[2.775, 5.571, 9.762], [5.218, 1.618, 11.857], [4.703, 0.194, 9.69], [3.048, 6.274, 8.318], [5.73, 5.783, 9.637], [3.704, 4.766, 5.853], [3.866, 1.414, 7.364], [4.835, 0.123, 11.3], [0.831, 8.83, 11.767], [5.513, 8.206, 5.238], [6.446, 4.06, 11.591], [8.765, 9.824, 6.171], [5.03, 0.634, 8.18], [2.208, 0.648, 5.414], [2.41, 9.005, 11.284], [8.131, 2.865, 17.15], [5.642, 7.195, 8.84], [8.554, 8.638, 11.382], [8.348, 1.542, 9.765], [8.962, 6.721, 6.362], [3.172, 7.666, 11.688], [8.94, 5.704, 7.642], [10.147, 10.12, 5.327], [3.228, 4.175, 10.434], [7.987, 1.631, 8.158], [7.657, 6.452, 5.392], [0.04, 3.918, 8.799], [5.44, 9.821, 7.289], [5.764, 9.775, 5.682], [8.961, 4.293, 8.438], [3.361, 10.242, 11.919], [7.004, 8.293, 11.17], [0.765, 1.322, 9.152], [3.611, 1.467, 5.763], [2.461, 5.691, 5.25], [6.895, 5.32, 10.671], [8.666, 0.412, 7.361], [7.983, 1.102, 13.953], [1.766, 6.825, 7.497], [0.954, 10.21, 8.963], [6.324, 6.992, 7.436], [8.14, 4.698, 9.805], [5.106, 3.177, 11.404], [6.371, 1.542, 8.23], [6.106, 6.777, 5.83], [9.843, 0.399, 11.691], [8.414, 3.063, 7.508], [5.112, 5.533, 5.427], [2.21, 9.548, 9.749], [1.471, 6.856, 5.888], [6.516, 8.296, 9.621], [10.127, 9.47, 9.527], [4.819, 0.511, 5.086], [4.523, 3.306, 9.858], [8.879, 8.308, 6.767], [5.961, 9.47, 11.755], [3.632, 4.993, 7.474], [3.628, 3.132, 5.441], [3.85, 4.111, 11.978], [10.07, 2.843, 11.12], [9.939, 9.393, 11.13], [7.022, 6.686, 11.602], [1.202, 9.896, 5.833], [1.726, 8.403, 5.353], [8.951, 1.692, 11.275], [1.096, 9.805, 7.437], [4.09, 7.516, 8.517], [7.354, 10.024, 5.354], [7.921, 1.896, 12.498], [1.988, 3.185, 10.429], [0.578, 2.791, 9.84], [10.402, 6.494, 5.62], [5.246, 9.719, 22.359], [10.503, 9.714, 22.371], [6.393, 0.966, 22.793], [4.001, 9.627, 18.613], [2.817, 4.378, 19.072], [1.467, 2.714, 20.975], [8.061, 6.056, 17.215], [6.718, 6.218, 20.974], [6.389, 4.468, 22.788], [2.825, 2.611, 17.125], [5.242, 6.215, 22.359], [9.249, 2.714, 20.788], [9.392, 9.511, 15.25], [2.584, 0.966, 21.257], [8.106, 4.41, 19.213], [9.295, 9.7, 18.612], [2.845, 0.995, 19.167], [9.364, 6.39, 18.732], [1.47, 9.716, 20.976], [9.244, 6.217, 20.788], [11.123, 9.07, 14.464], [10.849, 2.602, 17.189], [5.601, 2.861, 17.128], [2.579, 7.964, 21.253], [6.766, 4.45, 17.665], [4.192, 2.693, 18.622], [8.044, 1.033, 18.974], [3.953, 0.97, 22.732], [1.464, 0.936, 17.618], [1.146, 7.96, 22.786], [4.16, 6.288, 18.584], [6.389, 7.966, 22.79], [5.569, 5.941, 16.913], [10.448, 7.976, 18.33], [9.207, 0.966, 22.75], [6.805, 7.664, 16.669], [5.244, 2.715, 22.361], [5.302, 0.727, 18.345], [3.992, 6.212, 20.77], [5.612, 7.941, 15.08], [2.58, 4.464, 21.254], [3.998, 9.727, 20.771], [8.548, 7.74, 15.421], [6.724, 9.719, 20.98], [9.471, 2.74, 18.674], [10.554, 4.726, 18.487], [3.949, 4.467, 22.727], [10.501, 2.711, 22.371], [1.464, 6.213, 20.971], [10.588, 0.898, 19.094], [9.204, 7.966, 22.744], [7.834, 4.466, 21.27], [1.146, 4.463, 22.789], [2.769, 6.037, 17.15], [3.996, 2.714, 20.77], [7.753, 9.757, 16.944], [3.95, 7.968, 22.722], [1.09, 4.83, 15.363], [6.893, 1.221, 17.195], [2.972, 7.915, 19.18], [10.498, 6.212, 22.37], [8.039, 8.02, 19.132], [9.203, 4.465, 22.744], [9.253, 9.724, 20.789], [1.634, 4.304, 17.3], [1.15, 0.963, 22.791], [5.318, 4.516, 19.034], [7.838, 0.967, 21.274], [9.436, 1.32, 14.659], [6.723, 2.716, 20.98], [7.834, 7.967, 21.271], [5.3, 8.156, 18.082], [3.843, 6.062, 15.231], [1.706, 7.21, 13.839], [2.783, 9.951, 17.067], [1.164, 0.629, 13.823], [5.607, 10.064, 14.819], [8.014, 9.996, 13.785], [10.026, 6.226, 15.357], [10.476, 3.135, 14.775], [6.782, 1.43, 15.014], [1.599, 7.976, 16.55], [10.375, 10.237, 16.896], [4.481, 7.791, 13.336]]}, "run_times": ["melt and quench of 2 cells with the learned potential PET-MAD, 64 runs (156 atoms): 2,082 to 5,046 s each on 4 vCPUs (AMD EPYC, Intel Xeon).", "r²SCAN relaxation, 124 runs (156 atoms): 103 to 966 s each on 16 vCPUs (AMD EPYC, Intel Xeon).", "HSE06 single point, 4 runs (156 atoms): 426 to 676 s each on 16 vCPUs (AMD EPYC, Intel Xeon)."]}